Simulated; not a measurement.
{"formula": "Rb2KRhCl6", "space_group": "P-3m1", "property": "refractive index and optical absorption", "method": {"name": "r²SCAN+rVV10 by independent particles, moved to HSE06's gap, without excitons, local fields, phonons or spin–orbit coupling", "program": "dft", "known_error": "In our tests on 54 crystals with direct gaps over 1.2 eV, it missed the refractive index measured below the gap by 3% on average, while Abbe numbers were about a quarter too high, and absorption near the edge was often only half the measured."}, "notes": ["If this gap lies between the filled and the empty d levels of Rh, excitations within that shell can absorb light far below it.", "The onsets share the error of HSE06's gap. In our tests on 13 compounds of Ru, Rh or Os without moments, to which it gave under 2.3 eV, HSE06's gap was always wider than the measured one, by 0.35 eV on average.", "The remaining notes are on the crystal's structure and ground state.", "In our tests on compounds of Rh, Ir, Pd, Pt or Au with oxygen or a halogen, the gap in r²SCAN+rVV10 was typically 30 to 50% narrower than HSE06's, which may itself be too wide."], "caution": "Some of these results are doubtful; see the notes after them.", "structure": {"cell": {"a": 6.979, "c": 7.449}, "sites": [["Rb", "2d", "1/3", "2/3", 0.3462], ["K", "1a", 0, 0, 0], ["Rh", "1b", 0, 0, 0.5], ["Cl", "6i", 0.1594, 0.8406, 0.684]], "relaxed_in": "r²SCAN+rVV10", "starting_structure": "a calculated one, made by putting other elements into a structure from the Materials Project or the Crystallography Open Database and relaxing it with the learned potential PET-OMat"}, "values": {"refractive_index_at_long_wavelengths": 1.69, "electronic_permittivity": 2.87, "refractive_index_at_589_nm": 1.73, "birefringence_at_long_wavelengths": 0.0, "birefringence_at_589_nm": 0.002, "abbe_number": 25, "onset_of_direct_absorption_at_1_per_μm_eV": 3.77, "onset_above_band_gap_eV": 0.26, "onset_of_direct_absorption_at_10_per_μm_eV": 4.86, "direct_absorption_at_589_nm_per_μm": 0, "efficiency_of_an_ideal_solar_cell_0.5_μm_thick_by_direct_absorption_percent": 0.4}, "ground_state": {"method": "r²SCAN+rVV10", "program": "dft", "energy_above_hull_meV_per_atom": 28, "magnetic_order": "none"}, "notes_on_the_results": {"notes": ["Every transition is moved up by 1.38 eV, which makes the least direct gap 3.51 eV, as in HSE06. That is also its band gap.", "The transition across r²SCAN+rVV10's least direct gap, at L, is forbidden or nearly so: its Kane energy 2|p|²/m is under 0.01 eV. The first transition at that point whose mean Kane energy is 1 eV or more lies 1.75 eV higher.", "The polarisations' onsets lie close together: their spread, from where one reaches 1 per μm to where all do, is 0.03 eV.", "Up to 11 eV, the mean ε₂, smoothed by 0.1 eV, has peaks of 0.14 at 3.9 eV, 4.5 at 5.3 eV and 4.8 at 6.9 eV.", "Spin–orbit coupling, which is left out, narrows the band gap by 0.07 eV, and may move the onsets by as much."]}, "run_times": {"this_property": ["HSE06 single point with band energies (10 atoms, 36 k-points, bands at 3 k-points): 26 s on 16 vCPUs (Intel Xeon).", "r²SCAN+rVV10 single point with independent-particle optics (10 atoms, 4×4×4 k-mesh, 103 bands, k·p interpolation between the k-points): 44 s on 4 vCPUs (Intel Xeon).", "r²SCAN+rVV10 single point with independent-particle optics (10 atoms, 4×4×4 k-mesh, 1 k-point for the optics, 25 empty bands): 27 s on 4 vCPUs (Intel Xeon).", "Together these used 12 vCPU-minutes."]}}